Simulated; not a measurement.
{"formula": "TiO2", "space_group": "P3_121", "property": "orbital make-up of the electronic states", "method": {"name": "r²SCAN, with Löwdin's projections of the states", "program": "our DFT code", "known_error": "In our tests on 61 crystals, our DFT code and VASP agreed within 0.05 eV on a centre and 1 point on a share nine times in ten, but another choice of orbitals often changes a share by 10 to 60% of itself, and typically moves a centre by 0.1 eV, or by 0.3 for an early metal's d and 0.7 for a metal's p."}, "notes": ["Our DFT code projects the states on free atoms' orbitals, made orthogonal by Löwdin's method, and our own script averages over energy, so counts and shares are approximate.", "A shell's centre is the mean energy of the middle 80% of its filled states, over all its element's atoms, and its marks are the means around their 10% and 90% points. Its count includes its share of the bonds, so a formally empty shell has one too.", "What a shell has below the lowest energy that is counted, as in the 2s bands of N, O and F, is left out, so its count can be short.", "Energies are from the valence-band top, and states are counted down to −12 eV. A shell may have gaps between its marks, so its centre is a mean and needn't be a level. Weight in a distant band can pull a mark far out, and the centre too.", "The shares of the highest filled and the lowest empty state are means over any states that are degenerate with them. Those within 0.3 eV can differ, since a flatter band nearby can outweigh that state.", "The rest of the states lies in shells that aren't named, such as most elements' outer s, or in no orbital, as between the atoms. Most metals' empty p shells aren't projected on, so their neighbours' counts and shares take in part of that weight.", "The remaining notes are on the crystal's structure and ground state.", "In a wide-gap oxide of Ti, V, Nb, Ta, Mo or W, the gap in r²SCAN is typically 0 to 15% below the measured edge of absorption, by our tests."], "caution": "The crystal's structure or ground state is in some doubt; see the notes after the results.", "values": {"filled_shells": {"Ti 3d": {"electrons_per_atom": 2.0, "centre_eV": -2.37, "lower_mark_eV": -2.9, "upper_mark_eV": -1.1}, "O 2p": {"electrons_per_atom": 4.8, "centre_eV": -1.65, "lower_mark_eV": -2.8, "upper_mark_eV": -0.3}}, "shares_within_0.3_eV_of_the_valence_band_top_percent": {"O 2p": 96, "Ti 3d": 2, "the rest": 1}, "shares_within_0.3_eV_of_the_conduction_band_bottom_percent": {"Ti 3d": 93, "O 2p": 4, "the rest": 3}, "shares_of_the_highest_filled_state_percent": {"O 2p": 99, "the rest": 1}, "shares_of_the_lowest_empty_state_percent": {"Ti 3d": 99, "O 2p": 1}}, "structure": {"cell": {"a": 5.554, "c": 6.05}, "sites": [["Ti", "3a", 0.4653, 0, "1/3"], ["O", "6c", 0.1454, 0.7268, 0.4518]], "relaxed_in": "r²SCAN", "starting_structure": "a calculated one from the Alexandria database"}, "ground_state": {"method": "r²SCAN", "program": "our DFT code", "energy_above_hull_meV_per_atom": 135, "magnetic_order": "none"}, "notes_on_the_results": {"notes": ["The remaining notes are on the crystal's structure and ground state.", "The crystal's relaxation moved far from the starting structure.", "The crystal lies 135 meV per atom above another structure of this formula, a measured one (COD 7206075) in space group I4_1/amd.", "Another structure of this formula, a measured one (COD 9001681) in space group P4_2/mnm, lies 121 meV per atom below the crystal."]}, "run_times": {"this_property": ["Our DFT code, r²SCAN single point with density of states (9 atoms, 100 k-points, 1,296-point k-mesh for the density of states): 7 s on 16 vCPUs (AMD EPYC)."]}}